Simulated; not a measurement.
{"formula": "Na2Cu2ZrS4", "space_group": "C2/m", "property": "point defect", "of": {"defect": "Zr on Cu's site"}, "method": {"name": "r²SCAN supercell at one k-point, searched from several starting structures in PBEsol, corrected for its size, and set against HSE06's band edges", "program": "VASP 6.6.1, with our DFT code for the band edges and the permittivity, and pydefect 0.10.1 for the correction"}, "notes": ["Each charge's spin was chosen at a k-point that splits degenerate levels, and in PBEsol unless another came close there, so a higher one may be the true one. Only the nearest neighbours are listed, so longer bonds may be left out.", "The remaining notes are on the crystal's structure and ground state.", "r²SCAN puts Cu's and Ag's filled d levels too high, so such a compound's gap is typically 0.6 to 1.1 eV too narrow, and can close."], "caution": "Some of these results are doubtful; see the notes after them.", "values": {"host_band_gap_eV": 0.73, "stable_charges": [3, 2, 1, 0], "further_charges_may_be_stable": true, "transition_levels": [{"charges": "+3/+2", "above_valence_band_eV": 0.62, "below_conduction_band_eV": 0.11, "kind": "shallow donor"}, {"charges": "+2/+1", "above_valence_band_eV": 0.68, "below_conduction_band_eV": 0.05, "kind": "shallow donor"}, {"charges": "+1/0", "above_valence_band_eV": 0.72, "below_conduction_band_eV": 0.01, "kind": "shallow donor"}], "formation_energy_with_fermi_level_at_valence_band_top_eV": {"+3": 1.29, "+2": 1.92, "+1": 2.6, "0": 3.32}, "formation_energy_with_fermi_level_in_mid_gap_eV": 2.39, "growth_for_these_energies": {"favours_the_defect": "most", "chemical_potentials_from_elements_at_0_K_eV": {"Zr": -4.45, "Cu": 0.0}, "in_equilibrium_with": ["elemental Cu", "solid NaCu₅S₃ from our own calculations", "solid NaCuZrS₃ from the Materials Project"]}, "opposite_growth": {"chemical_potentials_from_elements_at_0_K_eV": {"Zr": -4.75, "Cu": -0.07}, "in_equilibrium_with": ["solid NaCu₅S₃ from our own calculations", "solid Na₂ZrS₃ from the Materials Project", "solid NaCu₂S₂ from Alexandria"], "adds_to_formation_energy_eV": 0.23}}, "structure": {"cell": {"a": 13.676, "b": 3.728, "c": 7.068, "beta": 112.45}, "sites": [["Na", "4i", 0.138, 0, 0.5591], ["Cu", "4i", 0.32, 0, 0.0116], ["Zr", "2a", 0, 0, 0], ["S", "4i", 0.2045, 0, 0.2008], ["S", "4i", 0.4891, 0, 0.2469]], "relaxed_in": "r²SCAN", "starting_structure": "a calculated one from the Materials Project"}, "ground_state": {"method": "r²SCAN", "program": "our DFT code", "energy_above_hull_meV_per_atom": 1, "magnetic_order": "none"}, "notes_on_the_results": {"notes": ["Charges from +3 to +1 were calculated, in a supercell of 54 atoms whose images lie 9.5 Å apart. There, at one mean-value k-point, away from Γ, VASP relaxed ten defect structures with PBEsol, and then, with r²SCAN, the best at each charge that the defect held. A relaxation stops, often at its first step in the second functional, once it is predicted to gain under 4 meV more in the first or 8 meV in the second, and that gain is counted. One that runs out of steps may have up to 50 meV left. The size correction (after Kumagai and Oba) uses a static permittivity of 12 to 33 by axis, from our DFT code's perturbation theory with r²SCAN. That functional gives this crystal a direct gap of only 0.11 eV, so the permittivity is a rough one, from a coarse k-mesh that avoids the points of high symmetry.", "Aligned by the mean electrostatic potential, HSE06's valence-band top lies 0.56 eV below r²SCAN's, and its conduction-band bottom 0.06 eV above r²SCAN's, whose gap is 0.11 eV with the supercell's settings. Unless it is said below, a deep level stays put while those edges move, so its depth changes by that edge's shift.", "The level (+3/+2) is shallow: no deeper state of its electron was found by a search that began in PBEsol, and a hydrogen-like model with a calculated band mass of 0.47 free-electron masses binds it by roughly 0.11 eV. The level (+2/+1) is shallow: no deeper state of its electron was found by a search that began in PBEsol, and a hydrogen-like model with a calculated band mass of 0.47 free-electron masses binds it by roughly 0.051 eV. The level (+1/0) is shallow: no supercell had that charge, and a hydrogen-like model with a calculated band mass of 0.47 free-electron masses binds it by roughly 0.013 eV.", "At a charge of +3, it has 4 S at 2.38 to 2.43 Å and 2 Cu at 2.80 Å, where Cu had 4 S at 2.27 to 2.43 Å and 2 Cu at 2.63 Å.", "Where Zr has a partly filled d or f shell, its levels are less sure, since r²SCAN misplaces such a shell. No run was made at a charge of 0, so a deeper state there isn't ruled out. No run was made at a negative charge, since the search stops where PBEsol shows no level of the defect's own for more electrons, so such a state isn't ruled out."], "on_the_method": {"known_error": "This sort of defect wasn't checked systematically, but donors' levels deeper than 0.1 eV were 0.4 eV from measured ones on average, and anion vacancies' 0.6 eV; formation energies were 0.5 eV off for Schottky and Frenkel pairs, nearly all in halides, and a like calculation of neutral oxygen vacancies was 0.8 eV off."}}, "run_times": {"this_property": ["Our DFT code, r²SCAN single point (9 atoms, 60 k-points): 8 s on 4 vCPUs (Intel Xeon).", "Our DFT code, HSE06 single point with band energies, 2 runs (9 atoms, 108 k-points): 36 s (bands at 1 k-point) and 93 s (bands at 5 k-points) on 16 vCPUs.", "Our DFT code, HSE06 single point (9 atoms, 108 k-points): 43 s on 16 vCPUs (Intel Xeon).", "Our DFT code, r²SCAN single point with band energies (9 atoms, 108 k-points, bands at 4 k-points): 11 s on 4 vCPUs (Intel Xeon).", "Our DFT code, r²SCAN DFPT permittivity and Born charges with their ground state (9 atoms, 60 k-points): 48 s on 16 vCPUs (AMD EPYC).", "Our DFT code, r²SCAN DFPT Γ-point phonons with their ground state (9 atoms, 60 k-points): 7.0 min on 16 vCPUs (Intel Xeon).", "pydefect, finite-size charge corrections, 13 runs: 2 to 5 s each on 4 vCPUs, summing to 43 s.", "Its runs, timed or not, include those on the perfect crystal, and any on an element, but not those behind its hull of competing phases."]}}